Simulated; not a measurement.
{"formula": "UO3", "space_group": "P2_1/m", "property": "relaxed structure and ground state", "method": {"name": "PBEsol", "program": "dft", "in_general": "The crystal is relaxed with density functional theory in a plane-wave PAW code, using PBEsol, a GGA functional, with spin. DFT starts from a learned potential's guess (PET-MAD or PET-OMat) where that lies near the starting structure, and from the starting structure too where the guess goes far. A few collinear magnetic orders are tried wherever a moment survives, and the relaxation keeps the starting symmetry unless such an order lowers it. All this is at 0 K, for perfectly ordered crystals, without zero-point energy, spin–orbit coupling, a Hubbard U or long-range dispersion forces."}, "notes": ["Uranium has no stable isotope, so this crystal is radioactive."], "structure": {"cell": {"a": 4.062, "b": 14.129, "c": 10.604, "beta": 92.49}, "sites": [["U", "2a", 0, 0, 0], ["U", "2e", 0.0583, 0.25, 0.311], ["U", "2e", 0.2139, 0.25, 0.8078], ["U", "4f", 0.448, 0.5197, 0.6943], ["O", "2d", 0.5, 0, 0.5], ["O", "2e", 0.0405, 0.25, 0.1435], ["O", "2e", 0.0876, 0.25, 0.4776], ["O", "2e", 0.5377, 0.25, 0.9261], ["O", "2e", 0.8495, 0.25, 0.7075], ["O", "4f", 0.0031, 0.1165, 0.9262], ["O", "4f", 0.0475, 0.0504, 0.2676], ["O", "4f", 0.3807, 0.1156, 0.7136], ["O", "4f", 0.4437, 0.6611, 0.6772], ["O", "4f", 0.4768, 0.5285, 0.8933]], "relaxed_in": "PBEsol", "starting_structure": "a calculated one from the Materials Project", "before_relaxation": {"space_group": "P2_1", "cell": {"a": 4.075, "b": 14.51, "c": 10.486, "beta": 97.48}, "sites": [["U", "2a", 0.0026, 0, 0.0014], ["U", "2a", 0.1602, 0.2358, 0.343], ["U", "2a", 0.2017, 0.252, 0.8015], ["U", "2a", 0.3447, 0.516, 0.6656], ["U", "2a", 0.3854, 0.9759, 0.6992], ["O", "2a", 0.0043, 0.3843, 0.9243], ["O", "2a", 0.0177, 0.1187, 0.939], ["O", "2a", 0.0927, 0.455, 0.2278], ["O", "2a", 0.0971, 0.2404, 0.1706], ["O", "2a", 0.1527, 0.0534, 0.3279], ["O", "2a", 0.1982, 0.7441, 0.2976], ["O", "2a", 0.2248, 0.2359, 0.516], ["O", "2a", 0.2964, 0.496, 0.472], ["O", "2a", 0.3094, 0.3791, 0.7009], ["O", "2a", 0.3385, 0.6628, 0.6505], ["O", "2a", 0.3519, 0.1046, 0.7177], ["O", "2a", 0.3561, 0.8448, 0.6577], ["O", "2a", 0.4229, 0.5304, 0.8604], ["O", "2a", 0.4525, 0.7546, 0.0733], ["O", "2a", 0.4613, 0.9755, 0.9102]]}}, "values": {"volume_Å3_per_atom": 15.2, "density_g_per_cm3": 7.81, "formation_energy_eV_per_atom": -2.941, "band_gap_eV": 1.5, "least_direct_gap_eV": 1.5, "magnetic_order": "none"}, "notes_on_the_results": {"notes": ["Relaxed UO₃: space group P2_1/m, 40 atoms in the primitive cell, 15.20 Å³ per atom, 7.81 g/cm³", "The crystal began in space group P2_1 with 40 atoms in the primitive cell, and ended within 0.03 Å of this higher symmetry.", "Neighbours: U1 and U2 have 8 O (2 at 1.77 to 1.82, 4 at 2.32 to 2.40 and 2 at 2.86 to 2.92 Å, the nearest two 178 to 180° apart). U3 has 7 O (2 at 1.78, 4 at 2.26 to 2.44 and 1 at 2.83 Å, the nearest two 172° apart) [1 more O at 3.07 Å]. U4 has 6 O at 1.94 to 2.12 Å [UO₆ octahedron, angles 78 to 111°]. O1 has 2 U at 2.10 Å (180° apart). O2, O3 and O4 have 1 U at 1.77 to 1.78 Å. O5 has 2 U at 1.78 and 2.83 Å (121° apart). O6 and O8 have 2 U (1 at 1.82 to 1.94 and 1 at 2.26 to 2.44 Å) (157 to 158° apart). O7 has 4 U (2 at 2.11 to 2.12 and 2 at 2.86 to 2.92 Å, the nearest two 147° apart). O9 has 3 U (1 at 2.01, 1 at 2.38 and 1 at 2.40 Å). O10 has 3 U (1 at 2.11, 1 at 2.32 and 1 at 2.40 Å). The shortest U–U distance is 3.80 Å.", "DFT ends in this structure both from the starting structure and from a learned potential's guess.", "Formation energy: −2.941 eV per atom, from α-U (space group Cmcm) and O₂ molecules.", "Magnetism: no moments survive from a start with parallel spins.", "Band gap (PBEsol): 1.50 eV, direct, at Γ. The conduction bands are as low at the zone-boundary point k = (0, 0, 0.5), to within 0.01 eV. Spin–orbit coupling, which is left out, may narrow this gap, as it does those of UO₃'s forms by 0.4 to 1.0 eV (Wei et al., 2025). Here k is in the reciprocal axes of the conventional cell."]}, "run_times": {"this_calculation": ["The learned potential PET-OMat, first guess at the structure, which DFT may not use (40 atoms): 12 s on 4 vCPUs (Intel Xeon).", "PBEsol single point, 2 runs (40 atoms, 20 k-points, spin-polarised): 61 s to 2.5 min each on 16 vCPUs.", "PBEsol relaxation, 4 runs (40 atoms): from 59 s (72 k-points, 2 steps) to 6.9 min (20 k-points, 14 steps) on 16 vCPUs, summing to 16 min.", "PBEsol single point with band energies, 2 runs (40 atoms, 20 k-points): 28 s (bands at 10 k-points) and 5.5 min (bands at 44 k-points) on 16 vCPUs.", "Together these used 6.7 vCPU-hours."]}}